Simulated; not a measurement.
{"formula": "Lu", "space_group": "P6_3/mmc", "property": "the thermal expansion, the Grüneisen parameter, and the volume and bulk modulus when warm", "method": {"name": "quasi-harmonic phonons, starting from the crystal as relaxed in r²SCAN", "program": "The DFT code; the learned potential PET-MAD; the learned potential PET-OMat", "settings": {"functional": "PBEsol", "axes": false}, "run_in": "PBEsol", "by_quantity": ["bulk modulus: PBEsol, Reuss's bound at 300 K, on the crystal relaxed again in that", "Grüneisen parameter: PBEsol, quasi-harmonic to first order, at 300 K, on the crystal relaxed again in that", "heat capacity: PBEsol, quasi-harmonic to first order, at constant pressure, with the electrons' part, if any, at 300 K, on the crystal relaxed again in that", "linear thermal expansion: PBEsol, quasi-harmonic to first order, at 300 K, on the crystal relaxed again in that; a mean over directions", "mean linear thermal expansion: PBEsol, quasi-harmonic to first order, on the crystal relaxed again in that; a mean over directions"], "in_general": "Phonons at a few wavevectors are calculated with the crystal pulled and pushed, after relaxing it in the chosen functional. Grüneisen's relation gives the expansion, at the volume of 0 K. Further anharmonicity and magnetic disorder are left out. For 50 simple crystals at 300 K, PBEsol and r²SCAN were typically 5–10% off measurement, and one time in ten a quarter off (Adachi, 2009; Corruccini and Gniewek, 1961; others). The DFT code gives the forces and stresses. Our own scripts take the compliance and the phonons by finite differences, and sum over the modes. Learned potentials, on structures that they relaxed, usually guide the choice of wavevectors and swelling.", "caveats": ["Learned potentials only chose its wavevectors and screened its stability.", "This first-order formula was chosen here over the full quasi-harmonic one because it matched measured expansions better, and this crystal may have been among those compared."]}, "notes": ["In DFT the crystal is stable at the wavevectors that were calculated, near the volume that zero-point motion gives it, and hasn't been tested elsewhere. The electrons are smeared by 0.25 eV, which can hide an instability that comes from states near the Fermi level. The crystal is stable throughout the zone in the learned potentials PET-MAD and PET-OMat, on structures that the potentials relaxed and DFT didn't. Left out are defects, melting and other changes of phase, and any anharmonicity beyond the modes' shift with strain."], "values": {"mean_linear_thermal_expansion_at_300_K_by_PBEsol_in_10⁻⁶/K": 9.1, "mean_linear_thermal_expansion_from_300_to_1000_K_by_PBEsol_in_10⁻⁶/K": 9.7, "mean_Grüneisen_parameter_at_300_K_by_PBEsol": 0.86, "thermal_pressure_coefficient_at_300_K_by_PBEsol_in_MPa/K": 1.34, "Reuss_bulk_modulus_at_300_K_by_PBEsol_in_GPa": "48.4 (and 49.4 at 0 K without vibrations)", "heat_capacity_at_constant_pressure_at_300_K_by_PBEsol_in_J/(K·mol_of_atoms)": 25.9, "volume_at_300_K_with_vibrations_by_PBEsol_in_Å³_per_atom": "27.7 (and 27.47 without them)", "mean_linear_thermal_expansion_at_300_K_in_the_full_quasi-harmonic_approximation_by_PBEsol_in_10⁻⁶/K": 9.3, "share_of_the_positive_part_of_the_expansion_at_300_K_that_modes_with_a_negative_Grüneisen_parameter_cancel_by_PBEsol_in_%": 0}, "structure": {"cell": {"a": 3.475, "c": 5.603}, "sites": [["Lu", "2c", "1/3", "2/3", 0.25]], "relaxed_in": "r²SCAN", "starting_structure": "a measured one from the Crystallography Open Database"}, "notes_on_the_results": {"notes": ["Thermal expansion, quasi-harmonic to first order, in the DFT code with PBEsol, after relaxing the crystal again in that method, to 27.47 Å³ per atom. There it has lost its moments, so these are the phonons of another electronic state. The phonons are frozen waves at 4 special wavevectors, in supercells of up to 8 atoms, with the crystal pulled and pushed by up to 0.8%. The wavevectors were chosen by the learned potentials PET-MAD and PET-OMat, which give 10.8 and 9.9 × 10⁻⁶/K for the mean coefficient, on structures that the potentials relaxed and DFT didn't. In our tests such a set typically missed a denser one's mean coefficient by 1%, and one time in ten by 4%.", "At 300 K the mean linear coefficient is 9.1 × 10⁻⁶/K. The mean coefficient is 7.7 at 100 K, 8.7 at 200 K, 9.3 at 400 K, 9.5 at 500 K, 9.8 at 700 K, 10.2 at 1000 K and 10.7 at 1300 K, and averages 9.7 from 300 to 1000 K. The modes and the stiffness are kept as at 0 K, so a real crystal's coefficient usually rises further when hot.", "At 300 K the coefficient is the mean Grüneisen parameter, 0.86, times the heat capacity, 1.55 J/(K cm³), over three times the bulk modulus, 49.2 GPa by Reuss's bound, all at the volume that zero-point motion gives at 0 K. The first two multiply to the thermal pressure coefficient, by which the pressure rises at fixed volume: 1.34 MPa/K. The full quasi-harmonic approximation, which lets the crystal soften as it swells and here, as a simplification, takes each frequency as a straight line in the strain, gives 9.3 × 10⁻⁶/K, which is no surer.", "The lowest third of the modes, at 57 cm⁻¹ on average, have a Grüneisen parameter of 0.47, and add 1.6 × 10⁻⁶/K to the mean coefficient. For the middle third (84 cm⁻¹) those are 0.86 and 2.9, and for the highest (105 cm⁻¹) 1.26 and 4.2. In our test, a finer set of wavevectors typically moved such a parameter by under 0.1, but by up to 0.4, and a frequency by up to 6%. The electrons add 0.4 × 10⁻⁶/K to the mean coefficient. No mode at these wavevectors has a negative Grüneisen parameter.", "Zero-point motion changes the static crystal's volume by +0.17%, and warming to 300 K by a further +0.65%, which makes 27.70 Å³ per atom. That takes the bulk modulus from the static crystal's 49.4 GPa to 48.4. The heat capacity at 300 K is 25.7 J/(K·mol of atoms) at constant volume, and 25.9 at constant pressure. Of each, 1.1 is the electrons'.", "The calculated modes' frequencies follow, in cm⁻¹ at the volume of 0 K, with each one's Grüneisen parameter under an even pressure in brackets. At q = (0, 0, 1/4), which stands for 6.2% of the zone: 2 × 27 (0.53), 46 (1.27), 2 × 66 (0.39), 112 (1.37). At q = (1/4, 0, 1/4), which stands for 37.5% of the zone: 50 (0.58), 52 (0.61), 80 (0.60), 82 (1.26), 86 (0.84), 111 (1.31). At q = (1/2, 0, 1/4), which stands for 18.8% of the zone: 65 (0.36), 66 (0.45), 88 (0.96), 97 (0.82), 105 (1.45), 112 (1.38). At q = (1/4, 1/4, 1/4), which stands for 37.5% of the zone: 60 (0.05), 71 (0.65), 92 (0.74), 92 (0.98), 103 (1.41), 111 (1.32). Here q is in the reciprocal axes of the conventional cell."], "on_the_method": {"caveats": ["The wavevectors were chosen by the learned potentials PET-MAD and PET-OMat, which give 10.8 and 9.9 × 10⁻⁶/K for the mean coefficient, on structures that the potentials relaxed and DFT didn't. In our tests such a set typically missed a denser one's mean coefficient by 1%, and one time in ten by 4%.", "For the middle third (84 cm⁻¹) those are 0.86 and 2.9, and for the highest (105 cm⁻¹) 1.26 and 4.2. In our test, a finer set of wavevectors typically moved such a parameter by under 0.1, but by up to 0.4, and a frequency by up to 6%."]}}, "run_times": {"this_calculation": ["PBEsol single point, 21 runs: from 2 s (2 atoms, 196 k-points, spin-polarised) to 68 s (8 atoms, 140 k-points) on 4 vCPUs, summing to 10 min.", "PBEsol relaxation, 4 runs (2 atoms): from 10 s (1,764 k-points, 5 steps) to 28 s (4,693 k-points, spin-polarised, 2 steps) on 4 vCPUs (AMD EPYC), summing to 78 s.", "The learned potential PET-MAD, relaxation, and quasi-harmonic phonons in supercells (2-atom unit cell): 19 s on 4 vCPUs (Intel Xeon).", "The learned potential PET-OMat, relaxation, and quasi-harmonic phonons in supercells (2-atom unit cell): 14 s on 4 vCPUs (Intel Xeon).", "Together these used 47 vCPU-minutes."]}}